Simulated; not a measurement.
{"material": "I4/mmm In(110) on Pm-3m LaZn(100)", "family": "joints between two conductors", "design": {"substrate": "LaZn", "film": "In", "fit": 1}, "method": "One abrupt interface between two stoichiometric slabs in vacuum, at 0 K, with the film strained to the substrate. Indices are on the axes of each space group's standard setting. Each crystal was relaxed beforehand in r²SCAN+rVV10 in VASP. The learned potential PET-MAD ranked its faces and endings, and with D3 chose the arrangement, and but for magnetic metals and some other magnets set the film's thinning and inner displacements and each slab's far face, which DFT holds as they are. r²SCAN+rVV10 in our DFT code (PAW, 480 eV, dipole correction) relaxed up to 6 Å on each side of the interface, and the same atoms of each slab alone, for up to three pairs of endings. The values are those of the pair with the highest work of separation less the cost of its two cuts, which is the potential's less what the bare slabs gain in DFT.", "check_against_measurements": {"summary": "The works were compared with published values for 30 pairs. The 6 pairs of solid elements, whose values rest on estimated surface energies, were 0.27 J/m² off (root mean square), but the 24 of a metal on a carbide, nitride or boride, mostly measured as liquid drops and then raised by 28% (the median by which the solid metals' calculated surface energies exceed their liquids' measured surface tensions), were 1.3 J/m² too high on average, and their differences hardly beat predicting none (1.15 against 1.26 J/m²). The work functions of 41 faces, nearly all of elements, were 0.31 eV off, and 0.11 eV too low on average. Works between other compounds, and the distance, are unchecked. About a fifth of the library was added after this comparison: most of its magnets, ordered alloys and semimetals, every crystal of over 24 atoms, and those with Pr, Nd or a noble gas.", "properties": {"work of separation": {"bar": "missed, with an error in a change of 1.18 J/m², against a bar of 0.45 and 1.44 for predicting no change", "least_change_taken_as_resolved": "1.45 J/m²"}, "contact potential": {"bar": "missed, with an error in a change of 0.41 eV, against a bar of 0.30 and 0.82 for predicting no change", "least_change_taken_as_resolved": "0.45 eV"}}}, "warnings": ["Nothing tests how far the two crystals would react in time, or whether this interface could be grown. Other faces, endings or oxygen contents can give very different values."], "caution": "Some of these results are doubtful; see the notes after them.", "substrate": {"formula": "LaZn", "space_group": "Pm-3m", "face": "(100)", "cells_in_the_ending": 1, "outer_planes_before_relaxing": "Zn, La at 1.9 Å", "on_the_relaxed_bare_face": "each element's outermost atom lies at a depth of 0.0 Å for Zn and 1.0 Å for La", "bare_work_function_eV": 4.03}, "film": {"formula": "In", "space_group": "I4/mmm", "face": "(110)", "cells_in_the_ending": 1, "outer_planes_before_relaxing": "In, In at 2.3 Å", "note": "The lattice lengths are the unstrained crystal's, and the bare levels the strained film's.", "bare_work_function_eV": 4.08}, "fit": "5 cells of In(110) on 4 of LaZn(100), with [1-13] along [010], in 55.8 Å² and 57 atoms; the film is strained by +1.1% and +0.1% in the plane and −0.9% along its normal", "values": {"work_of_separation_J_per_m2": 1.96, "shortest_distance_across_A": 2.84, "contact_potential_eV": 0.05}, "standard_errors": {"work_of_separation_J_per_m2": 0.02, "contact_potential_eV": 0.51, "shortest_distance_across_A": 0.25}, "definitions": {"work_of_separation_J_per_m2": "The energy to part the interface into two relaxed slabs, with the film still strained.", "shortest_distance_across_A": "The shortest distance between an atom of the substrate and one of the film.", "contact_potential_eV": "The film's work function less the substrate's, on the bare faces that join.", "standard_errors": "Rough allowances for tied endings, a field in a slab, charge in r²SCAN's bands or a semimetal's gap on the k-mesh. They aren't statistical, and leave out the method's own error."}, "search": ["the learned potential PET-MAD, with D3's dispersion, relaxed 32 placings of 2 pairs of endings, and has a work of separation of 1.95 J/m² for this one", "LaZn ends, before relaxing and in one cell of its face, in Zn, La at 1.9 Å"], "other_endings": ["in the same DFT with LaZn ending in La, Zn at 1.9 Å, which ranks 0.11 J/m² behind: contact potential +1.07 eV and work of separation 1.92 J/m², with a bare work function of 3.01 eV for LaZn and In–La nearest across (its joined cell's furthest atom, of In, moved 1.82 Å; less sure, for a rearranged joined cell and a slab that may have changed form)", "another pair of endings ties with the first, in this ranking or in the potential's alone, so its values could have come first"], "bonding": "shortest distance across 2.84 Å (In–Zn, the film's atom first); contacts within 1.17 times their covalent radii and 0.7 Å of both atoms' shortest: In–Zn 21.5 per nm² at 2.84–2.88 Å, In–La 14.3 per nm² at 3.34–3.54 Å", "structure": {"cell_A": [[7.473, 0.0, 0.0], [0.0, 7.473, 0.0], [0.0, 0.0, 38.4]], "symbols": "La Zn La Zn La Zn La Zn La Zn La Zn La Zn La Zn La Zn La Zn La Zn La Zn La Zn La Zn La Zn La Zn In In In In In In In In In In In In In In In In In In In In In In In In In", "substrate_atoms": 32, "positions_from_the_learned_potential_A": [[7.47, 7.46, 7.39], [1.87, 1.86, 9.01], [7.47, 7.47, 10.97], [1.87, 1.87, 12.76], [0.0, 0.0, 14.63], [1.62, 2.14, 16.62], [0.01, 0.02, 18.41], [2.36, 1.41, 20.01], [7.47, 3.73, 7.39], [1.87, 5.6, 9.01], [7.47, 3.74, 10.97], [1.87, 5.6, 12.76], [0.0, 3.74, 14.63], [1.61, 5.36, 16.6], [0.01, 3.76, 19.02], [2.37, 6.12, 20.04], [3.73, 7.46, 7.39], [5.61, 1.86, 9.01], [3.74, 7.47, 10.97], [5.6, 1.87, 12.76], [3.74, 0.0, 14.63], [5.86, 2.13, 16.63], [3.73, 0.01, 17.66], [5.13, 1.42, 19.99], [3.73, 3.73, 7.39], [5.61, 5.6, 9.01], [3.74, 3.74, 10.97], [5.6, 5.6, 12.76], [3.74, 3.74, 14.63], [5.87, 5.36, 16.61], [3.74, 3.77, 18.41], [5.13, 6.12, 20.01], [0.76, 6.04, 31.01], [0.01, 3.8, 28.7], [0.76, 6.05, 26.39], [0.01, 3.79, 23.96], [0.02, 6.01, 21.6], [2.25, 3.06, 31.01], [1.51, 0.81, 28.7], [2.25, 3.06, 26.39], [1.48, 0.86, 24.12], [2.25, 3.74, 21.6], [5.24, 4.55, 31.01], [4.5, 2.3, 28.7], [5.24, 4.55, 26.39], [4.54, 2.33, 24.14], [5.23, 3.78, 21.59], [6.74, 1.56, 31.01], [5.99, 6.79, 28.7], [6.74, 1.56, 26.39], [6.02, 6.74, 24.13], [7.45, 1.52, 21.59], [3.75, 0.07, 31.01], [3.0, 5.29, 28.7], [3.75, 0.07, 26.39], [2.94, 5.27, 24.12], [3.76, 0.06, 22.18]], "relaxed_positions_A": [[7.47, 7.46, 7.39], [1.87, 1.86, 9.01], [7.47, 7.47, 10.97], [1.87, 1.87, 12.76], [0.0, 0.0, 14.63], [1.59, 2.16, 16.68], [0.01, 0.01, 18.46], [2.34, 1.42, 20.04], [7.47, 3.73, 7.39], [1.87, 5.6, 9.01], [7.47, 3.74, 10.97], [1.87, 5.6, 12.76], [0.0, 3.74, 14.63], [1.59, 5.33, 16.66], [0.01, 3.76, 19.17], [2.36, 6.09, 20.06], [3.73, 7.46, 7.39], [5.61, 1.86, 9.01], [3.74, 7.47, 10.97], [5.6, 1.87, 12.76], [3.74, 0.0, 14.63], [5.89, 2.16, 16.69], [3.74, 0.01, 17.68], [5.14, 1.43, 20.03], [3.73, 3.73, 7.39], [5.61, 5.6, 9.01], [3.74, 3.74, 10.97], [5.6, 5.6, 12.76], [3.74, 3.74, 14.63], [5.9, 5.33, 16.67], [3.74, 3.76, 18.45], [5.15, 6.1, 20.04], [0.76, 6.04, 31.21], [0.02, 3.8, 28.9], [0.76, 6.04, 26.58], [-0.0, 3.79, 24.05], [0.01, 6.0, 21.66], [2.26, 3.05, 31.21], [1.51, 0.81, 28.9], [2.26, 3.05, 26.58], [1.48, 0.8, 24.17], [2.25, 3.75, 21.66], [5.25, 4.55, 31.21], [4.5, 2.3, 28.9], [5.25, 4.55, 26.58], [4.47, 2.33, 24.17], [5.24, 3.76, 21.64], [6.74, 1.56, 31.21], [5.99, 6.79, 28.9], [6.74, 1.56, 26.58], [6.03, 6.8, 24.16], [7.47, 1.51, 21.65], [3.75, 0.06, 31.21], [3.0, 5.29, 28.9], [3.75, 0.07, 26.58], [3.0, 5.26, 24.16], [3.75, 0.04, 22.14]], "largest_force_eV_per_A": 0.044}, "notes_on_the_results": {"warnings": ["The calculated cell of In differs in shape from its measured one by over 5%, so the fit and the strains may not be the real crystal's."]}, "run_times": ["structure search with the learned potential PET-MAD and D3 (57 atoms): 78 s on 16 vCPUs (AMD EPYC).", "r²SCAN+rVV10 relaxation of a slab in our DFT code, 3 runs (25 to 57 atoms): 28 to 107 s each on 16 vCPUs (AMD EPYC, Intel Xeon).", "r²SCAN+rVV10 single point of a slab in our DFT code, 3 runs (25 to 57 atoms): 14 to 62 s each on 16 vCPUs (AMD EPYC).", "r²SCAN+rVV10 relaxation of a slab in our DFT code, 2 runs (32 atoms): 175 to 202 s each on 16 vCPUs (Intel Xeon).", "r²SCAN+rVV10 single point of a slab in our DFT code, 2 runs (32 atoms): 73 to 145 s each on 16 vCPUs (AMD EPYC)."]}